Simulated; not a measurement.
{"material": "amorphous Hf₄₆Zr₄₀Al₁₄ oxide", "family": "amorphous high-κ oxides", "design": {"base": "Hf", "second": "Al", "second_percent": 14, "third": "Zr", "third_percent": 40, "fourth": null, "fourth_percent": 0, "nitrogen": 0}, "nominal_atomic_percent": {"Al": 4.78, "Hf": 15.7, "O": 65.87, "Zr": 13.65}, "method": "One cell of this glass, which learned potentials quenched from the melt and DFT then relaxed. One cell's values scatter about the glass's. Springs kept the hot anions from pairing. So fast a quench leaves more disorder than a real glass has, and the composition may really crystallise or unmix. VASP then calculated the cells in r²SCAN+rVV10 at one k-point, without spin. A cell counts as relaxed if no force is over 0.15 eV/Å. A learned potential proposes how the ions follow a strain or a field, and directions in which it slides are pinned. That can leave one cell's modulus a fifth too high. The moduli are Voigt's averages, an upper bound. Neighbours are counted within 1.32 times the cation's usual distance to its three nearest anions, and their means are over the cations. The mean bond length averages each kind of bond's median. The formation energy is from the elements' crystals and molecules, whose runs had their own cutoff and k-meshes, with no correction. The electrons' responses are plain r²SCAN's. The spectrum is of independent electrons on a finer mesh, with the empty bands raised by HSE06's shift. Tauc's line is fitted where α is 30,000 to 200,000 per cm, and no gap is given where it ends well below the cells' lowest transitions. The index is at 633 nm, from ε∞ in a finite field, with that spectrum's dispersion.", "check_against_measurements": {"summary": "Against measurements on dense films and bulk glasses of oxides and oxynitrides, this method's mean error, and its root-mean-square error in a change, were: density 1% low and 5% (45 cases); Young's modulus 18% low and 21% (29 cases); index 1% high and 3% (34 cases); dielectric constant κ 3% low and 37% (76 cases); Tauc gap 13% low and 23% (31 cases, and 1 with no value). Over amorphous materials of all sorts, they were 1% high and 2% for 50 bond lengths, and 1% high and 13% for 53 coordination numbers. No formation energy or thermal conductivity was compared.", "properties": {"density": {"bar": "met", "least_change_taken_as_resolved": "12%"}, "Young's modulus": {"bar": "missed, with an error in a change of 21% (23% among films), against a bar of 11% and 64% for predicting no change", "least_change_taken_as_resolved": "26%"}, "refractive index": {"bar": "missed, with an error in a change of 4.1% among films, against a bar of 3.5% and 19% for predicting no change", "least_change_taken_as_resolved": "7%"}, "dielectric constant κ": {"bar": "missed, with an error in a change of 37% (45% among films), against a bar of 15% and 90% for predicting no change", "least_change_taken_as_resolved": "57%"}, "Tauc gap": {"bar": "missed, with an error in a change of 23%, against a bar of 9% and 39% for predicting no change", "least_change_taken_as_resolved": "26%"}, "mean bond length": {"bar": "missed, with an error in a change of 2.7% among films, against a bar of 2% and 22% for predicting no change", "least_change_taken_as_resolved": "4%"}, "mean coordination number": {"bar": "missed, with an error in a change of 13% (15% among films), against a bar of 10% and 69% for predicting no change", "least_change_taken_as_resolved": "17%"}}}, "known_limit": "In the comparison with measurements, five of nine films with much La or Zr had a calculated κ of 1.6 to 1.8 times the measured one, though two of LaLuO₃ had a third too little. So a rise in κ that comes from adding either may not be real.", "atoms_in_the_cell": {"Al": 4, "Hf": 16, "O": 66, "Zr": 14}, "density_g_per_cm3": 7.488, "youngs_modulus_gpa": 173.966, "mean_coordination": 6.5, "mean_bond_length_angstrom": 2.098, "formation_energy_ev_per_atom": -3.671, "static_dielectric_constant": 19.957, "refractive_index": 2.13, "tauc_gap_ev": 5.188, "bulk_modulus_gpa": 141.741, "shear_modulus_gpa": 67.145, "electronic_dielectric_constant": 4.398, "hse06_gap_between_levels_at_gamma_ev": 4.958, "failures": [], "structure_from_the_learned_potential": {"cubic_cell_side_angstrom": 10.582, "positions_angstrom": {"Al": [[10.073, 6.68, 8.004], [1.597, 7.914, 1.302], [4.667, 0.716, 5.466], [7.522, 10.156, 5.05]], "Hf": [[8.06, 8.731, 9.927], [8.883, 2.516, 5.101], [3.449, 1.693, 8.192], [3.677, 2.242, 1.628], [8.959, 2.42, 0.154], [10.358, 5.632, 3.54], [7.518, 7.023, 5.66], [4.799, 7.801, 0.068], [7.868, 3.908, 7.854], [9.226, 10.239, 2.308], [5.005, 5.965, 7.534], [9.747, 5.615, 0.318], [10.361, 8.771, 5.786], [0.551, 2.565, 2.521], [6.966, 1.758, 2.728], [6.084, 1.16, 10.284]], "O": [[4.202, 6.038, 9.474], [0.461, 9.374, 1.721], [8.453, 6.236, 3.887], [9.642, 10.089, 9.848], [1.872, 8.91, 5.404], [2.138, 0.922, 1.709], [7.888, 0.791, 0.977], [2.728, 8.784, 2.479], [7.202, 2.794, 6.329], [7.802, 1.927, 9.078], [4.116, 4.89, 6.044], [1.74, 2.23, 6.924], [0.951, 7.451, 7.375], [5.44, 1.019, 8.323], [3.468, 7.308, 7.046], [8.547, 4.287, 9.838], [0.309, 6.963, 4.829], [1.657, 8.642, 10.195], [3.634, 7.002, 4.106], [0.236, 10.011, 7.342], [3.719, 10.395, 6.929], [10.416, 9.99, 4.065], [6.095, 4.463, 8.762], [4.397, 4.141, 0.955], [7.498, 3.388, 3.879], [5.674, 5.196, 3.72], [5.94, 10.051, 5.792], [6.826, 5.23, 6.441], [5.461, 6.257, 1.466], [8.284, 8.561, 1.437], [5.422, 8.623, 1.873], [7.946, 5.752, 1.26], [5.803, 1.651, 4.383], [2.905, 6.609, 1.068], [6.15, 9.707, 10.106], [9.172, 1.611, 3.269], [0.297, 6.578, 1.771], [10.329, 1.205, 1.234], [6.587, 7.188, 9.948], [0.775, 5.147, 9.661], [1.998, 5.075, 3.945], [7.39, 10.411, 3.329], [7.753, 9.766, 8.121], [9.411, 7.168, 9.593], [9.597, 5.033, 7.597], [9.608, 2.634, 7.084], [6.231, 7.764, 4.225], [6.911, 3.018, 0.869], [4.089, 8.783, 9.001], [1.984, 3.596, 1.421], [10.355, 3.727, 4.24], [9.892, 3.872, 1.491], [9.012, 7.519, 6.915], [8.678, 0.596, 5.899], [1.509, 4.776, 6.489], [8.463, 8.709, 4.939], [2.224, 0.306, 8.978], [5.317, 1.104, 1.726], [4.164, 2.317, 6.161], [1.591, 1.792, 4.106], [6.109, 7.614, 7.095], [4.129, 1.845, 10.235], [3.741, 10.542, 4.157], [3.903, 3.308, 3.542], [2.699, 3.551, 8.854], [10.508, 2.004, 9.373]], "Zr": [[2.335, 9.034, 7.821], [2.243, 6.578, 5.613], [7.071, 7.169, 2.448], [9.29, 0.645, 7.959], [3.916, 5.322, 2.85], [2.729, 4.88, 10.39], [6.355, 4.888, 0.179], [0.677, 3.636, 8.0], [0.956, 10.558, 10.53], [5.619, 9.593, 7.854], [5.743, 3.67, 5.068], [4.518, 8.735, 3.622], [1.768, 10.231, 3.539], [2.452, 3.31, 5.313]]}}, "structure_relaxed_by_dft": {"cubic_cell_side_angstrom": 10.551, "positions_angstrom": {"Al": [[10.045, 6.67, 7.971], [1.594, 7.89, 1.298], [4.648, 0.72, 5.456], [7.495, 10.103, 5.022]], "Hf": [[8.035, 8.701, 9.908], [8.855, 2.496, 5.088], [3.448, 1.696, 8.171], [3.665, 2.232, 1.631], [8.933, 2.413, 0.158], [10.345, 5.606, 3.534], [7.507, 6.986, 5.652], [4.788, 7.791, 0.077], [7.835, 3.882, 7.832], [9.19, 10.192, 2.294], [4.985, 5.947, 7.515], [9.711, 5.609, 0.317], [10.334, 8.765, 5.748], [0.539, 2.55, 2.508], [6.945, 1.759, 2.721], [6.065, 1.149, 10.258]], "O": [[4.202, 6.03, 9.454], [0.462, 9.332, 1.719], [8.44, 6.193, 3.901], [9.606, 10.061, 9.828], [1.872, 8.897, 5.363], [2.119, 0.923, 1.677], [7.859, 0.778, 0.965], [2.749, 8.775, 2.443], [7.176, 2.772, 6.31], [7.775, 1.915, 9.057], [4.08, 4.89, 6.015], [1.736, 2.214, 6.9], [0.958, 7.426, 7.345], [5.433, 1.014, 8.299], [3.469, 7.3, 7.033], [8.502, 4.281, 9.812], [0.316, 6.954, 4.813], [1.643, 8.61, 10.152], [3.625, 6.996, 4.086], [0.244, 9.984, 7.329], [3.709, 10.376, 6.903], [10.379, 9.996, 4.049], [6.057, 4.428, 8.728], [4.381, 4.124, 0.955], [7.478, 3.391, 3.87], [5.675, 5.213, 3.7], [5.912, 10.007, 5.76], [6.785, 5.204, 6.424], [5.437, 6.24, 1.455], [8.266, 8.515, 1.438], [5.443, 8.591, 1.882], [7.923, 5.717, 1.272], [5.795, 1.645, 4.379], [2.901, 6.591, 1.072], [6.124, 9.661, 10.081], [9.122, 1.611, 3.249], [0.301, 6.558, 1.766], [10.282, 1.19, 1.241], [6.578, 7.149, 9.931], [0.761, 5.126, 9.63], [1.981, 5.059, 3.918], [7.36, 10.376, 3.312], [7.721, 9.732, 8.1], [9.383, 7.149, 9.557], [9.55, 5.028, 7.569], [9.573, 2.62, 7.069], [6.213, 7.741, 4.25], [6.89, 2.999, 0.871], [4.072, 8.771, 8.986], [1.974, 3.583, 1.405], [10.333, 3.702, 4.246], [9.864, 3.864, 1.488], [8.996, 7.527, 6.887], [8.644, 0.573, 5.881], [1.484, 4.765, 6.461], [8.447, 8.666, 4.883], [2.229, 0.316, 8.967], [5.297, 1.096, 1.721], [4.163, 2.323, 6.148], [1.596, 1.786, 4.079], [6.106, 7.587, 7.098], [4.117, 1.854, 10.205], [3.733, 10.544, 4.129], [3.902, 3.303, 3.53], [2.706, 3.558, 8.809], [10.482, 2.002, 9.357]], "Zr": [[2.319, 9.015, 7.818], [2.245, 6.562, 5.599], [7.044, 7.119, 2.465], [9.255, 0.631, 7.941], [3.904, 5.324, 2.834], [2.716, 4.866, 10.358], [6.327, 4.873, 0.171], [0.673, 3.624, 7.976], [0.961, 10.535, 10.508], [5.597, 9.553, 7.821], [5.726, 3.67, 5.05], [4.528, 8.733, 3.621], [1.77, 10.196, 3.533], [2.443, 3.307, 5.295]]}}, "run_times": ["melt and quench on the learned potential PET-MAD-S 1.6 (with VASP's single points, to correct its pressure), 6 runs (99 to 100 atoms): 4,937 to 8,774 s each on 4 vCPUs (AMD EPYC).", "r²SCAN+rVV10 relaxation in VASP, 6 runs (99 to 100 atoms): 315 to 818 s each on 16 vCPUs (AMD EPYC).", "r²SCAN response to a field in VASP, 4 runs (99 to 100 atoms): 896 to 1,646 s each on 16 vCPUs (AMD EPYC, Intel Xeon).", "r²SCAN+rVV10 force constants in VASP, 4 runs (99 to 100 atoms): 613 to 722 s each on 16 vCPUs (AMD EPYC, Intel Xeon).", "r²SCAN+rVV10 elastic constants in VASP, 6 runs (99 to 100 atoms): 687 to 1,937 s each on 16 vCPUs (AMD EPYC, Intel Xeon).", "HSE06 levels in VASP, 4 runs (99 to 100 atoms): 230 to 304 s each on 16 vCPUs (AMD EPYC).", "r²SCAN optical spectrum in VASP, 4 runs (99 to 100 atoms): 621 to 952 s each on 16 vCPUs (AMD EPYC)."]}